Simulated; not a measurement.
{"formula": "InAl4Te7", "space_group": "Pmn2_1", "property": "relaxed structure and formation energy", "method": {"name": "r²SCAN+rVV10", "program": "dft"}, "notes": ["The values with spin–orbit coupling rest on a further run, with no atom moved and the spins started along c. All the others leave it out.", "The hull is built from a list of measured and predicted phases of these elements, in the same method. Most of those were relaxed by a learned potential and then loosely by DFT, which in a few left the potential's cell as it was.", "A label such as Al1 counts that element's sites, in the structure's order.", "The formation energy is relative to fcc In, fcc Al and trigonal Te.", "Our list of phases has no other structure of this formula, so none was compared.", "Its gap is called direct or indirect in the zone of the magnetic cell, which is twice as large as the crystal's primitive cell and folds its bands.", "Its band edges weren't searched for again with spin–orbit coupling, so its gap with that may be too wide. Its two gaps alone don't show whether spin–orbit coupling has inverted the bands.", "r²SCAN+rVV10 can choose the wrong magnetic order, or give one to a crystal that really has none."], "caution": "Some of these results are doubtful; see the notes after them.", "structure": {"cell": {"a": 17.012, "b": 7.005, "c": 6.856}, "sites": [["In", "2a", 0, 0.0705, 0], ["Al", "4b", 0.1223, 0.6456, 0.1707], ["Al", "4b", 0.2486, 0.8411, 0.6809], ["Te", "2a", 0, 0.8104, 0.3351], ["Te", "4b", 0.1129, 0.7152, 0.7991], ["Te", "4b", 0.1159, 0.2927, 0.2911], ["Te", "4b", 0.2438, 0.2039, 0.7931]], "relaxed_in": "r²SCAN+rVV10", "before_relaxation": {"source": "a calculated one from the Alexandria database", "space_group": "Pmn2_1", "cell": {"a": 17.267, "b": 7.141, "c": 6.969}, "sites": [["In", "2a", 0, 0.0653, 0], ["Al", "4b", 0.1221, 0.6492, 0.1697], ["Al", "4b", 0.2488, 0.8406, 0.6813], ["Te", "2a", 0, 0.806, 0.338], ["Te", "4b", 0.1133, 0.7179, 0.7994], ["Te", "4b", 0.117, 0.2977, 0.2852], ["Te", "4b", 0.2455, 0.1992, 0.7946]]}}, "values": {"formation_energy_eV_per_atom": -0.439, "energy_above_hull_meV_per_atom": 72, "cohesive_energy_eV_per_atom": 3.37, "band_gap_eV": 0.29, "gap_is_direct": false, "least_direct_gap_eV": 0.37, "density_g_per_cm3": 4.54, "volume_Å3_per_atom": 34.05, "magnetic_order": "antiferromagnetic", "kind_of_order_is_decided_in_this_method": true, "net_moment_μB_per_formula_unit": 0.0, "formation_energy_with_spin_orbit_eV_per_atom": -0.431, "band_gap_with_spin_orbit_eV": 0.19, "dimensions_of_bonding": 3, "is_polar": true, "nearest_neighbours_Å": {"Al–Te": 2.6, "In–Te": 2.93}, "neighbours": {"In": "5 Te (1 at 2.93, 2 at 3.21 and 2 at 3.43 Å)", "Al1 and Al2": "4 Te at 2.60 to 2.68 Å [AlTe₄ tetrahedron, angles 102 to 125°]", "Te1 and Te3": "2 Al at 2.60 to 2.63 Å (102 to 104° apart) and 1 In at 2.93 to 3.21 Å", "Te2": "2 Al at 2.60 Å (108° apart) and 1 In at 3.43 Å", "Te4": "3 Al (1 at 2.65, 1 at 2.66 and 1 at 2.68 Å)"}, "shortest_distances_of_other_pairs_Å": {"In–Al": 3.81}, "lowest_mixture_of_other_formulas": [{"formula": "Al2Te3", "space_group": "P2_1/c", "share_of_atoms": 0.833, "formation_energy_eV_per_atom": -0.526, "structure_is_from": "the Materials Project"}, {"formula": "InTe", "space_group": "R3m", "share_of_atoms": 0.167, "formation_energy_eV_per_atom": -0.439, "structure_is_by_analogy": true}], "energy_above_that_mixture_meV_per_atom": 72}, "notes_on_the_results": {"notes": ["DFT reaches this structure both by itself and after a learned potential has taken the relaxation's first steps. No distortion of lower symmetry was looked for, except any that an order of spins or orbitals brings, so the crystal may be unstable against one.", "Through its 5 Te, In shares edges with 2 Al, and corners with 6 Al. Through its 4 Te, Al1 shares an edge with 1 In, and corners with 1 In and 5 Al (Al–Te–Al 102 to 109°). Through its 4 Te, Al2 shares corners with 2 In and 6 Al (Al–Te–Al 100 to 109°).", "In r²SCAN+rVV10, a gap as narrow as this crystal's is often half the real one, or less."], "on_the_method": {"known_error": "On compounds with a large volume per atom in our tests, it missed measured formation enthalpies by 0.06 eV per atom and volumes by 1.7% on average. Its competing phases and elements may have used any of our builds. Put on one zero, their energies agreed within 0.13 meV per atom in nine of ten, but about one magnetic run in fifty ended in another state."}}, "run_times": {"relaxation_and_ground_state": ["The learned potential PET-MAD, first guess at the structure, which DFT may not use (24 atoms): 16 s on 4 vCPUs (AMD EPYC).", "r²SCAN+rVV10 single point, 15 runs (spin-polarised): from 13 s (24 atoms, 18 k-points, light settings) to 95 s (48 atoms, 32 k-points) on 16 vCPUs (AMD EPYC), summing to 7.8 min.", "r²SCAN+rVV10 single point (24 atoms, 18 k-points, light settings): 29 s on 4 vCPUs (AMD EPYC).", "r²SCAN+rVV10 relaxation, 2 runs (24 atoms, spin-polarised): 35 s (12 k-points, 6 steps) and 2.2 min (60 k-points, 10 steps) on 16 vCPUs (AMD EPYC).", "r²SCAN+rVV10 single point with band energies, 3 runs (48 atoms, spin-polarised): from 60 s (8 k-points, bands at 13 k-points) to 4.0 min (32 k-points, bands at 36 k-points) on 16 vCPUs (AMD EPYC), summing to 8.0 min.", "r²SCAN+rVV10+SOC single point with band energies (48 atoms, 8 k-points, bands at 13 k-points): 3.9 min on 16 vCPUs (AMD EPYC).", "Together these used 6.0 vCPU-hours."]}}